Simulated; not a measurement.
{"formula": "NbFe4Sn", "space_group": "F-43m", "property": "electric field gradients and quadrupole couplings", "method": {"name": "r²SCAN", "program": "dft", "known_error": "In our tests on 74 crystals, none a known magnet or with a U, 83 quadrupole couplings lay typically 10% from the measured ones, but small ones can be far off, and in four salts with nearly degenerate d orbitals Fe's Mössbauer splittings were mostly 1.6 to 3 times too large."}, "notes": ["The gradients are for atoms at rest. Vzz is the tensor's principal value of largest size.", "Spin–orbit coupling is left out, which can move the gradients at and beside Sn. In our tests it moved some heavy elements' by next to nothing, and Bi's in Bi₂Se₃ by over half.", "The gradients are those of the magnetic state, whose order, uneven filling of the orbitals or slight distortion can give a site a gradient or an asymmetry that the structure's symmetry forbids. Where it makes a site's atoms differ, the largest is given.", "The remaining notes are on the crystal's structure and ground state.", "r²SCAN puts the magnetic metals Cr, Fe and Co too low in energy beside many of their compounds, so one that has been made can seem unstable, most of all where that element is among its competing phases.", "r²SCAN can give a metal moments that are too large, or that the real one lacks, and can choose the wrong order."], "structure": {"cell": {"a": 6.971}, "sites": [["Nb", "4a", 0, 0, 0], ["Fe", "16e", 0.6252, 0.6252, 0.6252], ["Sn", "4c", 0.25, 0.25, 0.25]], "relaxed_in": "r²SCAN", "starting_structure": "a calculated one from the Open Quantum Materials Database"}, "values": {"sites": {"Nb": {"Vzz_1e21_V_per_m2": 0.0}, "Fe": {"Vzz_1e21_V_per_m2": -10.6, "asymmetry": 0.0, "Vzz_axis": "along ⟨111⟩"}, "Sn": {"Vzz_1e21_V_per_m2": 0.0}}}, "ground_state": {"method": "r²SCAN", "program": "dft", "energy_above_hull_meV_per_atom": 17, "magnetic_order": "ferrimagnetic"}, "notes_on_the_results": {"notes": ["Among the atoms of Fe, Vzz lies along 4 different directions.", "By Löwdin's projections, Fe's d orbitals hold 6.76 electrons, and dxy + dx²−y² − (dxz + dyz)/2 − dz² is −0.20, with z along the axis of Vzz. These counts move charge from anions to cations, so they compare only between sites with like neighbours, and to about 0.03 electron. A positive imbalance makes Vzz more positive, but uneven p orbitals, which aren't counted, often outweigh it."]}, "run_times": {"this_property": ["r²SCAN single point with electric field gradients (6 atoms, 17×17×17 k-mesh, spin-polarised): 35 s on 16 vCPUs (AMD EPYC).", "r²SCAN single point with electric field gradients (6 atoms, 13×13×13 k-mesh, spin-polarised): 73 s on 4 vCPUs (AMD EPYC).", "r²SCAN single point (6 atoms, 1,024 k-points, spin-polarised): 45 s on 4 vCPUs (AMD EPYC).", "Together these used 17 vCPU-minutes."]}}